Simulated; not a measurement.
{"formula": "C6H5FeO5S", "space_group": "C2/c", "property": "orbital make-up of the electronic states", "method": {"name": "r²SCAN+rVV10, with Löwdin's projections of the states", "program": "our DFT code", "known_error": "In our tests on 61 crystals, our DFT code and VASP agreed within 0.05 eV on a centre and 1 point on a share nine times in ten, but another choice of orbitals often changes a share by 10 to 60% of itself, and typically moves a centre by 0.1 eV, or by 0.3 for an early metal's d and 0.7 for a metal's p."}, "notes": ["Our DFT code projects the states on free atoms' orbitals, made orthogonal by Löwdin's method, and our own script averages over energy, so counts and shares are approximate.", "A shell's centre is the mean energy of the middle 80% of its filled states, over all its element's atoms, and its marks are the means around their 10% and 90% points. Its count includes its share of the bonds, so a formally empty shell has one too.", "What a shell has below the lowest energy that is counted, as in the 2s bands of N, O and F, is left out, so its count can be short.", "Energies are from the valence-band top, and states are counted down to −12 eV. A shell may have gaps between its marks, so its centre is a mean and needn't be a level. Weight in a distant band can pull a mark far out, and the centre too.", "The shares of the highest filled and the lowest empty state are means over any states that are degenerate with them. Those within 0.3 eV can differ, since a flatter band nearby can outweigh that state.", "The rest of the states lies in shells that aren't named, such as most elements' outer s, or in no orbital, as between the atoms. Most metals' empty p shells aren't projected on, so their neighbours' counts and shares take in part of that weight.", "The remaining notes are on the crystal's structure and ground state.", "In a crystal of molecules, the gap in r²SCAN+rVV10 was typically 35 to 45% narrower than by G₀W₀ in our tests."], "values": {"filled_shells": {"Fe 3d": {"electrons_per_atom": 6.9, "centre_eV": -2.11, "lower_mark_eV": -6.1, "upper_mark_eV": -0.6}, "H 1s": {"electrons_per_atom": 0.6, "centre_eV": -5.68, "lower_mark_eV": -9.3, "upper_mark_eV": -2.8}, "C 2p": {"electrons_per_atom": 2.4, "centre_eV": -6.02, "lower_mark_eV": -8.4, "upper_mark_eV": -3.0}, "O 2p": {"electrons_per_atom": 4.4, "centre_eV": -5.68, "lower_mark_eV": -8.8, "upper_mark_eV": -1.9}, "S 3p": {"electrons_per_atom": 4.1, "centre_eV": -3.16, "lower_mark_eV": -6.7, "upper_mark_eV": -1.0}}, "shares_within_0.3_eV_of_the_valence_band_top_percent": {"Fe 3d": 50, "C 2p": 12, "S 3p": 12, "O 2p": 7, "H 1s": 1, "the rest": 17}, "shares_within_0.3_eV_of_the_conduction_band_bottom_percent": {"Fe 3d": 48, "S 3p": 15, "C 2p": 13, "O 2p": 7, "H 1s": 1, "the rest": 16}, "shares_of_the_highest_filled_state_percent": {"Fe 3d": 50, "S 3p": 15, "C 2p": 12, "O 2p": 5, "H 1s": 1, "the rest": 17}, "shares_of_the_lowest_empty_state_percent": {"Fe 3d": 48, "C 2p": 15, "S 3p": 13, "O 2p": 7, "H 1s": 1, "the rest": 15}}, "structure": {"cell": {"a": 24.081, "b": 5.696, "c": 16.91, "beta": 133.04}, "sites": [["Fe", "8f", 0.0686, 0.1807, 0.3397], ["H", "8f", 0.0028, 0.3314, 0.0389], ["H", "8f", 0.0656, 0.1128, 0.1385], ["H", "8f", 0.2029, 0.1194, 0.6303], ["H", "8f", 0.2514, 0.3399, 0.8388], ["H", "8f", 0.2462, 0.0243, 0.2541], ["C", "8f", 0.0514, 0.2989, 0.1245], ["C", "8f", 0.0692, -0.0163, 0.4203], ["C", "8f", 0.1121, -0.0245, 0.3186], ["C", "8f", 0.1185, 0.4436, 0.1633], ["C", "8f", 0.1495, 0.3513, 0.4423], ["C", "8f", 0.2507, 0.5063, 0.8064], ["O", "8f", 0.0708, 0.1415, 0.975], ["O", "8f", 0.115, 0.3915, 0.6149], ["O", "8f", 0.1411, 0.1567, 0.8057], ["O", "8f", 0.1822, 0.367, 0.2592], ["O", "8f", 0.2018, 0.4625, 0.5081], ["S", "8f", 0.0235, 0.4018, 0.1954]], "relaxed_in": "r²SCAN+rVV10", "starting_structure": "a measured one from the Crystallography Open Database"}, "ground_state": {"method": "r²SCAN+rVV10", "program": "our DFT code", "energy_above_hull_meV_per_atom": 260, "magnetic_order": "none"}, "notes_on_the_results": {"notes": ["The remaining notes are on the crystal's structure and ground state.", "Its volume ends 8% smaller than in the measured structure from which it began. The calculation leaves out thermal and zero-point expansion."]}, "run_times": {"this_property": ["Our DFT code, r²SCAN+rVV10 single point with density of states (72 atoms, 5×5×5 k-mesh, 10×10×10 k-mesh for the density of states): 15 min on 16 vCPUs (Intel Xeon)."]}}